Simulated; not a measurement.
{"formula": "Sc3Sb2O2", "space_group": "C2/m", "property": "Mössbauer parameters", "of": {"nucleus": "121Sb"}, "method": {"name": "r²SCAN", "program": "dft", "known_error": "In our tests its isomer shifts missed 16 measured ones by 0.5 mm/s on average, and its quadrupole couplings missed 83 measured ones of various elements, three of them Sb's, by 10% in the median."}, "notes": ["The parameters are for atoms at rest. Velocities are for the γ ray of 37.13 keV. The coupling is eQVzz, for the ground level's tabulated quadrupole moment Q of −543 mb (Stone, IAEA, INDC(NDS)-0833, 2021).", "The isomer shift is against InSb, from the density at the nucleus by a straight line that is fitted to the measured shifts of 16 sites. In our tests that line put InSb itself at +0.47 mm/s, and not at zero. How well it ranks similar crystals hasn't been tested.", "Spin–orbit coupling is left out, which can move the gradients at and beside Sb. In our tests it moved some heavy elements' by next to nothing, and Bi's in Bi₂Se₃ by over half."], "structure": {"cell": {"a": 11.558, "b": 3.559, "c": 6.947, "beta": 107.51}, "sites": [["Sc", "2a", 0, 0, 0], ["Sc", "4i", 0.3046, 0, 0.2013], ["Sb", "4i", 0.3854, 0, 0.6583], ["O", "4i", 0.1614, 0, 0.9207]], "relaxed_in": "r²SCAN", "starting_structure": "a calculated one from the Alexandria database"}, "values": {"sites": {"Sb": {"isomer_shift_mm_per_s": -0.01, "quadrupole_coupling_mm_per_s": -11.95, "Vzz_1e21_V_per_m2": 27.3, "asymmetry": 0.48, "Vzz_axis": "along b"}}}, "ground_state": {"method": "r²SCAN", "program": "dft", "energy_above_hull_meV_per_atom": 98, "magnetic_order": "none"}, "notes_on_the_results": {"notes": ["By Löwdin's projections, Sb's valence shell holds 1.69 s and 3.88 p electrons, of which the p orbital along the axis of Vzz holds 1.10 electrons, and the two across it 1.39 each on average. These counts move charge from anions to cations, so they compare only between sites with like neighbours, and to about 0.03 electron. In our tests such counts followed large changes of a gradient, but not always those of about 10%. In a few test crystals an s electron was worth about −19 mm/s of shift, and a p electron +1."]}, "run_times": {"this_property": ["r²SCAN single point with electric field gradients, 2 runs (7 atoms): 21 s (1,470 k-points) and 53 s (3,159 k-points) on 16 vCPUs (Intel Xeon).", "r²SCAN single point (7 atoms, 800 k-points): 7 s on 16 vCPUs (AMD EPYC).", "Together these used 22 vCPU-minutes."]}}